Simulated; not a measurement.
{"formula": "In7GaP8", "space_group": "F-43m", "property": "Seebeck coefficient against doping and temperature", "of": {"carriers": "electrons"}, "method": {"name": "Boltzmann equation at a constant relaxation time, on r²SCAN's bands with spin–orbit coupling and without rVV10", "program": "The DFT code and BoltzTraP2 26.3.1"}, "notes": ["BoltzTraP2 interpolated the bands from 80 k-points that symmetry leaves distinct, and misses further points near the edges by about 1 meV.", "Each mass is that of one parabolic band with as many electrons and the same conductivity or Seebeck coefficient.", "While one sign of carrier conducts, the coefficient depends on how the relaxation time changes with energy, and not on its length. The second set of values has scattering in proportion to the density of states, which in doped crystals missed measurements by more, nearly always falling short, and sometimes had the wrong sign.", "Doping only moves the Fermi level in the static crystal's bands, which is crude at 10²¹ per cm³. Phonon drag and polarons are left out, and whether the crystal can be so doped or so heated isn't calculated."], "caution": "Some of these results are doubtful; see the notes after them.", "values": {"net_doping_per_cm3": [1e+18, 1e+19, 1e+20, 1e+21], "seebeck_coefficient_microvolt_per_K": {"300 K": [-198, -66, null, null], "600 K": [-289, -123, -47, null], "900 K": [-350, -173, -82, null]}, "seebeck_coefficient_with_scattering_by_density_of_states_microvolt_per_K": {"300 K": [-146, -28, null, null], "600 K": [-226, -65, 14, null], "900 K": [-278, -100, 11, null]}, "conductivity_over_relaxation_time_1e18_per_ohm_m_s": {"300 K": [0.27, 2.2, null, null], "600 K": [0.24, 2.0, 11, null], "900 K": [0.2, 1.8, 11, null]}, "undoped_seebeck_coefficient_microvolt_per_K": {"600 K": -541, "900 K": -316}, "undoped_seebeck_coefficient_with_scattering_by_density_of_states_microvolt_per_K": {"600 K": -832, "900 K": -542}, "undoped_conductivity_over_relaxation_time_1e18_per_ohm_m_s": {"600 K": 0.00021, "900 K": 0.011}, "undoped_carriers_of_each_sign_per_cm3": {"600 K": 740000000000000.0, "900 K": 4.1e+16}, "fermi_level_above_the_conduction_band_bottom_eV": {"300 K": [0.02, 0.15, null, null], "600 K": [-0.04, 0.13, 0.48, null], "900 K": [-0.12, 0.1, 0.45, null]}, "conductivity_mass_in_electron_masses": {"300 K": [0.11, 0.13, null, null], "600 K": [0.12, 0.14, 0.25, null], "900 K": [0.14, 0.15, 0.26, null]}, "seebeck_mass_in_electron_masses": {"300 K": [0.094, 0.1, null, null], "600 K": [0.1, 0.11, 0.17, null], "900 K": [0.11, 0.12, 0.21, null]}, "highest_power_factor_over_relaxation_time_1e10_W_per_m_K2_s": {"300 K": 1.2, "600 K": 3.1, "900 K": 8.3}, "doping_at_that_power_factor_per_cm3": {"300 K": 2e+18, "600 K": 8e+18, "900 K": 1e+20}, "seebeck_coefficient_at_that_power_factor_microvolt_per_K": {"300 K": -139, "600 K": -137, "900 K": -82}, "with_a_coefficient_of_at_least_100_microvolt_per_K": {"highest_power_factor_over_relaxation_time_1e10_W_per_m_K2_s": {"900 K": 5.8}, "doping_at_that_power_factor_per_cm3": {"900 K": 4e+19}, "seebeck_coefficient_at_that_power_factor_microvolt_per_K": {"900 K": -101}}, "gap_of_these_bands_eV": 1.02}, "structure": {"cell": {"a": 11.661}, "sites": [["In", "4a", 0, 0, 0], ["In", "24g", 0.0004, 0.25, 0.25], ["Ga", "4b", 0.5, 0.5, 0.5], ["P", "16e", 0.3804, 0.3804, 0.3804], ["P", "16e", 0.875, 0.875, 0.875]], "relaxed_in": "r²SCAN+rVV10", "starting_structure": "an ordered model of a disordered alloy, made by putting other elements into a structure from the Materials Project or the Crystallography Open Database and relaxing it with the learned potential PET-OMat"}, "ground_state": {"method": "r²SCAN+rVV10", "program": "dft", "energy_above_hull_meV_per_atom": 14, "magnetic_order": "none"}, "notes_on_the_results": {"notes": ["The bands have a gap of 1.02 eV, against a gap of 1.05 eV without spin–orbit coupling.", "Within 0.3 eV of their bottom, the conduction bands have minima at Γ (one valley).", "The undoped values hang on the gap, and the coefficient above all on the assumption that electrons and holes have the same relaxation time. At 600 and 900 K they hold only for a perfect crystal, since a real one's defects can outnumber so few carriers. At 600 K the coefficient can be tens of μV/K off, since the sums count no state over 18 kT from the Fermi level. At 300 K the gap is too wide for the sums to give them.", "A null Seebeck coefficient at one doping is where the Fermi level would lie over 0.5 eV beyond the gap, which wasn't calculated.", "The highest power factor is sought among the dopings of 10¹⁷ to 10²¹ per cm³ that give the coefficient the carriers' own sign, and leave the Fermi level within 0.5 eV of the gap. At 900 K it is still rising at one of those limits. At 900 K its coefficient is under 100 μV/K in size, so the carriers' own conduction of heat would leave a poor thermoelectric.", "The remaining notes are on the crystal's structure and ground state.", "At its size, the gap in r²SCAN+rVV10 is typically 20 to 40% too narrow, by our tests, and can be under half the real one."], "on_the_method": {"known_error": "In our only tests with gaps over 1 eV in r²SCAN, on three oxides and TiCoSb, whose gaps reach 2.2 eV, it fell short of all 14 measured coefficients, typically by a third."}}, "run_times": {"this_property": ["r²SCAN single point, 2 runs (16 atoms): 5 s (3×3×3 k-mesh) and 8 s (5×5×5 k-mesh) on 4 vCPUs (AMD EPYC).", "r²SCAN single point with band energies, 2 runs (16 atoms, 3×3×3 k-mesh): 6 s (bands at 2 k-points) and 12 s (bands at 22 k-points) on 4 vCPUs (AMD EPYC).", "r²SCAN+SOC single point with band energies, 4 runs (16 atoms, 3×3×3 k-mesh): from 16 s (bands at 10 k-points) to 46 s (bands at 42 k-points) on 16 vCPUs (AMD EPYC), summing to 2.1 min.", "BoltzTraP2, band interpolation and Boltzmann transport (16 atoms, 36 bands, 80 irreducible k-points): 9 s on 4 vCPUs (AMD EPYC).", "BoltzTraP2, band interpolation and search for valleys (16 atoms, 36 bands, 80 irreducible k-points): 7 s on 4 vCPUs (AMD EPYC).", "Together these used 36 vCPU-minutes."]}}